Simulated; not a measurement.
{"formula": "Mg3VO4", "space_group": "Pm-3m", "property": "magnetic ordering temperature, exchange couplings and magnons", "method": {"name": "r²SCAN linear response, with a classical Monte Carlo", "program": "The DFT code and UppASD 6.0.2"}, "notes": ["The spins are turned slightly, with all the electrons free to relax, and the energy is mapped on E = −Σ J e·e over pairs of unit vectors, so a positive J favours parallel spins.", "The magnons are from linear spin-wave theory without anisotropy.", "The response leaves out the U with which the crystal was relaxed.", "The Curie–Weiss temperature is much rougher than an ordering temperature, and can have the wrong sign where couplings compete.", "A coupling's neighbours are the number of such pairs that an atom of its first site has, on average.", "With the same couplings, quantum spins S would have mean-field and Curie–Weiss temperatures (S + 1)/S times as large as these classical ones.", "The remaining notes are on the crystal's structure and ground state.", "In our tests on oxides, the gap in r²SCAN with a U missed measured ones by 0.5 eV on average, and was about as often too wide as too narrow.", "r²SCAN+U can choose the wrong magnetic order, or give one to a crystal that really has none."], "caution": "The crystal's structure or ground state is in some doubt; see the notes after the results.", "structure": {"cell": {"a": 4.243}, "sites": [["Mg", "3c", 0, 0.5, 0.5], ["V", "1a", 0, 0, 0], ["O", "1b", 0.5, 0.5, 0.5], ["O", "3d", 0.5, 0, 0]], "relaxed_in": "r²SCAN+U (U = 1 eV on V)", "starting_structure": "a calculated one from the Alexandria database"}, "values": {"neel_temperature_K": 343, "mean_field_temperature_K": 472, "curie_weiss_temperature_K": -467, "model_keeps_the_order": true, "magnon_bandwidth_meV": 84, "fastest_magnon_speed_km_per_s": 31, "mean_spins_with_what_they_induce_μB": {"V": 2.91}, "chief_couplings": [{"pair": "V–V", "distance_Å": 4.24, "neighbours": 6, "spins": "opposed", "J_meV": -20.2}, {"pair": "V–V", "distance_Å": 6.0, "neighbours": 12, "spins": "parallel", "J_meV": 0.01}, {"pair": "V–V", "distance_Å": 8.49, "neighbours": 6, "spins": "parallel", "J_meV": 0.09}]}, "ground_state": {"method": "r²SCAN+U", "program": "dft", "energy_above_hull_meV_per_atom": 18, "magnetic_order": "antiferromagnetic"}, "notes_on_the_results": {"notes": ["In this calculation it is an insulator.", "All of one atom's couplings add up to: V +122 meV. In such a sum each counts as positive where it favours this order. The model fades them out between 7 and 14 Å, and each sum is of the faded ones, though the chief couplings are given whole. In the model, parallel spins lie 121 meV per spin above this order, with the structure held.", "In the model this order is stable against every small turn, so no spiral, canting or other order lies lower.", "The response is on a k-mesh of 125 points, with a smearing of 0.05 eV.", "The remaining notes are on the crystal's structure and ground state.", "Another structure of this formula, one from OQMD in space group P2/c, lies 14 meV per atom below the crystal.", "The lowest calculated mixture of competing phases rests on the fitted energy of V, with which that metal's compounds are usually off by 0.1 eV for each of its atoms, and seldom by over 0.3. Alloys and other metal-rich compounds of V are left out in r²SCAN+U, and one of them might lower the mixture."]}, "run_times": {"this_property": ["r²SCAN single point (16 atoms, 5×5×5 k-mesh, spin-polarised, light settings): 8 s on 4 vCPUs (AMD EPYC).", "r²SCAN single point with exchange couplings (16 atoms, 5×5×5 k-mesh, spin-polarised): 4.1 min on 4 vCPUs (Intel Xeon).", "UppASD, classical Heisenberg Monte Carlo temperature scan with the model's ground state and spin waves (2 spins and 146 couplings per cell, supercells of some thousands of spins): 1.7 min on 2 vCPUs (AMD EPYC).", "Together these used 20 vCPU-minutes."]}}